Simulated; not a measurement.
{"formula": "Cu3Nb2O8", "space_group": "P-1", "property": "vacancy", "of": {"defect": "Nb vacancy", "charge": 0}, "method": {"name": "r²SCAN supercell, relaxed in a fixed cell", "program": "dft", "known_error": "In 25 pure metals the vacancy's energy was 0.3 eV from the measured one on average and up to 1.1 eV off, and five vacancies other than O's in compounds with a gap were 0.2 to 1.1 eV too low; no alloy or metallic compound was checked, and of magnetic compounds only two oxides, whose O vacancies were 0.3 and 0.9 eV too high."}, "notes": ["Those differ slightly, which adds to the error of any difference between the runs, and can by itself fail a check.", "Only the neutral defect was calculated, though in a crystal with a gap a charged one may cost less.", "The remaining notes are on the crystal's structure and ground state.", "r²SCAN can choose the wrong magnetic order, or give one to a crystal that really has none."], "caution": "The crystal's structure or ground state is in some doubt; see the notes after the results.", "structure": {"cell": {"a": 5.185, "b": 5.467, "c": 6.037, "alpha": 73.08, "beta": 82.57, "gamma": 66.14}, "sites": [["Cu", "1a", 0, 0, 0], ["Cu", "2i", 0.4613, 0.0685, 0.24], ["Nb", "2i", 0.2202, 0.542, 0.6538], ["O", "2i", 0.1711, 0.3112, 0.4008], ["O", "2i", 0.2384, 0.2021, 0.8987], ["O", "2i", 0.2655, 0.7448, 0.833], ["O", "2i", 0.3621, 0.7379, 0.3689]], "relaxed_in": "r²SCAN", "starting_structure": "a calculated one from the Materials Project"}, "values": {"formation_energy_with_its_atom_put_in_its_element_eV": null, "element_as": null, "change_of_net_moment_muB": null}, "ground_state": {"method": "r²SCAN", "program": "dft", "energy_above_hull_meV_per_atom": 28, "magnetic_order": "antiferromagnetic"}, "notes_on_the_results": {"notes": ["Its energy isn't settled. It changes the moments of atoms over 5.0 Å away by up to 0.6 μB, so the supercell has left the crystal's magnetic state. In a supercell of 104 atoms that repeats every 10.9 Å, the calculation gave 13.32 eV for the vacancy, against bcc Nb (space group Im-3m). The cell's net moment changed by 1.00 μB. A lone vacancy's energy in this crystal may be very different, so nothing here counts as a value. A learned potential (PET-OMat) gave DFT its first guess. Ten further starting structures for DFT had a new bond or two between the vacancy's anions, or one anion moved into the empty site. Those that finished gave no clearly lower form.", "The remaining notes are on the crystal's structure and ground state.", "Without a U, the gap in r²SCAN of a compound with moments on an open d shell can be several times too narrow."]}, "run_times": {"this_property": ["The learned potential PET-OMat, relaxations of a supercell with a vacancy (103 atoms, 1 defect position): 3.3 min on 16 vCPUs (AMD EPYC).", "r²SCAN relaxation in a fixed cell, 8 runs (8 k-points, spin-polarised): from 3.2 min (103 atoms, 8 steps) to 10 min (103 atoms, 15 steps) on 16 vCPUs (AMD EPYC), summing to 51 min.", "r²SCAN single point, 6 runs (spin-polarised): from 8 s (26 atoms, 32 k-points) to 3.7 min (103 atoms, 18 k-points) on 16 vCPUs (AMD EPYC), summing to 11 min.", "r²SCAN relaxation in a fixed cell (103 atoms, 8 k-points, spin-polarised, 16 steps): 69 min on 16 vCPUs (AMD EPYC).", "r²SCAN relaxation in a fixed cell (103 atoms, 8 k-points, spin-polarised, 25 steps): 4.6 h on 32 vCPUs (AMD EPYC).", "r²SCAN single point (103 atoms, 8 k-points, spin-polarised): 6.8 min on 16 vCPUs (AMD EPYC).", "r²SCAN relaxation in a fixed cell, with its SCF unconverged, 2 runs (103 atoms, 8 k-points, spin-polarised): 19 min and 1.8 h (16 steps) on 16 vCPUs (AMD EPYC).", "r²SCAN relaxation in a fixed cell, unfinished (103 atoms, 8 k-points, spin-polarised): 5.0 h on 32 vCPUs (AMD EPYC).", "r²SCAN relaxation in a fixed cell, 3 runs (103 atoms, 8 k-points, spin-polarised): from 5.3 min (13 steps) to 6.8 min (12 steps) on 16 vCPUs (AMD EPYC), summing to 18 min.", "Together these used 383 vCPU-hours.", "Its runs, timed or not, include those on the perfect crystal, but not any shared ones behind its element's energy."]}}